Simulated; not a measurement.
{"formula": "Nb3Mn8Ga", "space_group": "R3m", "property": "Bader charges", "method": {"name": "r²SCAN, with Bader's analysis of the density", "program": "our DFT code", "known_error": "In our tests on over 100 crystals, our DFT code's and VASP's mean charges of an element differed by 0.01 e in the median, and by about 0.3 e at most, in perchlorates, where our DFT code's match a calculation with all the electrons."}, "notes": ["Sites are numbered by element in the order of the structure's list, and are given only where an element's atoms differ by 0.05 e or more.", "A range is over the atoms of one site, which the magnetic order or its distortion makes unlike.", "A Bader charge is not an oxidation state: in a salt it's usually smaller, and in an alloy it also counts how the atoms share the space.", "Our own script averages the atoms' charges, and gives any maximum of the density on a bond between two like atoms of a non-metal or metalloid to those atoms.", "Electrons between the atoms, as in an electride, count as an atom's unless the density has a maximum there.", "The remaining notes are on the crystal's structure and ground state.", "r²SCAN can give a metal moments that are too large, or that the real one lacks, and can choose the wrong order."], "caution": "The crystal's structure or ground state is in some doubt; see the notes after the results.", "structure": {"cell": {"a": 5.006, "c": 23.681}, "sites": [["Nb", "3a", 0, 0, 0], ["Nb", "3a", 0, 0, 0.123], ["Nb", "3a", 0, 0, 0.4953], ["Mn", "3a", 0, 0, 0.3086], ["Mn", "3a", 0, 0, 0.809], ["Mn", "9b", 0.164, 0.836, 0.8933], ["Mn", "9b", 0.168, 0.832, 0.3921], ["Ga", "3a", 0, 0, 0.6204]], "relaxed_in": "r²SCAN", "starting_structure": "a calculated one from the Alexandria database"}, "values": {"mean_charges_e": {"Nb": 0.7, "Mn": -0.24, "Ga": -0.19}, "charges_of_unlike_sites_e": {"Nb1": 0.66, "Nb2": 0.73, "Nb3": 0.72, "Mn1": -0.22, "Mn2": -0.31, "Mn3": -0.19, "Mn4": {"from": -0.29, "to": -0.22}}, "mean_basin_volumes_Å3": {"Nb": 15.9, "Mn": 13.4, "Ga": 16.3}}, "ground_state": {"method": "r²SCAN", "program": "our DFT code", "energy_above_hull_meV_per_atom": 95, "magnetic_order": "antiferromagnetic"}, "notes_on_the_results": {"notes": ["The remaining notes are on the crystal's structure and ground state.", "Another structure of this formula, one built by analogy with a form of Nb₃Mn₈Al, in space group P3m1, lies 29 meV per atom below the crystal.", "In its magnetic order, a distortion strains the crystal by up to 1.6% and shifts atoms by up to 0.09 Å, which is averaged out in the structure that is given."]}, "run_times": {"this_property": ["Our DFT code, r²SCAN single point with Bader charges (24 atoms, 250 k-points, spin-polarised): 10 min on 16 vCPUs (Intel Xeon)."]}}